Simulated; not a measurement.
{"formula": "Fe4O5", "space_group": "Cmcm", "property": "relaxed structure and ground state", "method": {"name": "HSEsol", "program": "dft", "in_general": "The crystal is relaxed with density functional theory in a plane-wave PAW code, using HSEsol, a hybrid of PBEsol with a quarter of exact exchange at short range, with spin. DFT starts from a learned potential's guess (PET-MAD or PET-OMat) where that lies near the starting structure, and from the starting structure too where the guess goes far. A few collinear magnetic orders are tried wherever a moment survives, and the relaxation keeps the starting symmetry unless such an order lowers it. All this is at 0 K, for perfectly ordered crystals, without zero-point energy, spin–orbit coupling, a Hubbard U or long-range dispersion forces. Here r²SCAN relaxes each crystal first and searches its magnetic orders. HSEsol then relaxes it again on a coarser k-mesh, and its energy is corrected to the usual mesh by the change that r²SCAN shows between the two. In HSE06, where we tested it, that leaves an error of about 2 meV per atom in an insulator, and up to 20 in a metal. Where both functionals give a crystal no moments and a gap of over 0.15 eV, and r²SCAN shows that the coarser mesh displaces its structure, that is corrected in the same way.", "caveats": ["HSEsol keeps HSE06's screening length, which HSE06's authors chose partly by its agreement with 13 solids' measured band gaps."]}, "notes": ["HSEsol began from r²SCAN's result, and ran on a coarser k-mesh. Its energy is corrected to the usual mesh by the change that r²SCAN shows between the two, which in a metal leaves it uncertain by 5 to 20 meV per atom."], "caution": "Some of these results are doubtful; see the notes after them.", "structure": {"cell": {"a": 2.831, "b": 9.766, "c": 12.462}, "sites": [["Fe", "4a", 0, 0, 0], ["Fe", "4c", 0, 0.5024, 0.25], ["Fe", "8f", 0, 0.2595, 0.6189], ["O", "4c", 0, 0.844, 0.25], ["O", "8f", 0, 0.0922, 0.1434], ["O", "8f", 0, 0.3577, 0.0449]], "relaxed_in": "HSEsol", "starting_structure": "a measured one from the Crystallography Open Database", "before_relaxation": {"space_group": "Cmcm", "cell": {"a": 2.896, "b": 9.822, "c": 12.581}, "sites": [["Fe", "4a", 0, 0, 0], ["Fe", "4c", 0, 0.4925, 0.25], ["Fe", "8f", 0, 0.2657, 0.616], ["O", "4c", 0, 0.8236, 0.25], ["O", "8f", 0, 0.0894, 0.1423], ["O", "8f", 0, 0.354, 0.0374]]}}, "values": {"volume_Å3_per_atom": 9.57, "density_g_per_cm3": 5.85, "formation_energy_eV_per_atom": -1.639, "band_gap_eV": 0.0, "magnetic_order": "ferrimagnetic", "net_spin_moment_μB_per_formula_unit": 4.58, "largest_atomic_spin_moment_μB": 3.8}, "measured": ["Measured at an unlisted temperature: a = 2.896 Å, b = 9.822 Å and c = 12.581 Å (Guignard and Crichton, Mineralogical Magazine 78, 361, 2014; COD 9017651). The relaxed volume is 3.7% smaller. In the measured cell, the relaxed fractional coordinates put every atom within 0.20 Å of its measured place."], "notes_on_the_results": {"notes": ["Relaxed Fe₄O₅: space group Cmcm, 18 atoms in the primitive cell, 9.57 Å³ per atom, 5.85 g/cm³", "Neighbours: Fe1 has 6 O (2 at 2.00 and 4 at 2.06 Å) [FeO₆ octahedron, angles 87 to 93°]. Fe2 has 6 O (2 at 2.10 and 4 at 2.13 Å) and 4 Fe (2 at 2.83 and 2 at 2.84 Å) [FeO₆ trigonal prism]. Fe3 has 6 O at 1.92 to 2.26 Å and 3 Fe (2 at 2.83 and 1 at 2.84 Å) [FeO₆ octahedron, uneven bonds, angles 80 to 104°]. O1 has 4 Fe (2 at 1.92 and 2 at 2.10 Å). O2 has 5 Fe (1 at 2.00, 2 at 2.05 and 2 at 2.13 Å). O3 has 5 Fe (2 at 2.04, 2 at 2.06 and 1 at 2.26 Å).", "Formation energy: −1.639 eV per atom, from ferromagnetic bcc Fe (space group Im-3m) and O₂ molecules.", "Magnetism: undecided, since the lowest states are too close to rank with confidence. One has opposed spins and no net moment, and the results here are for another, which is ferrimagnetic, with a net moment of 4.58 μB per formula unit (μ₀M = 0.621 T). That doubt is from r²SCAN's search. Spins are opposed in half of the Fe2–Fe3 pairs at 2.84 Å and in all of the Fe1–Fe3 pairs at 2.94 Å. The pairs that O bridges at over 140° are Fe–O–Fe at 4.01 Å (147°), half opposed; and Fe–O–Fe at 4.08 Å (168°), all opposed. The moments within atomic spheres, whose radii are about 0.4 of each atom's shortest bond and so grow with it, are Fe1 3.79 and −3.64; Fe2 3.66; Fe3 3.80 and −3.65; O1 0.11; O2 0.20 and 0.05; O3 0.12 and −0.02 μB. r²SCAN searched the magnetic orders from 55 collinear starts, and its best with opposed spins was then relaxed in HSEsol, as were parallel spins. In HSEsol it lies 61 meV per Fe below them, give or take 45 on these k-meshes. In r²SCAN itself, the best order with opposed spins lies 96 meV per Fe below parallel spins.", "This order strains the crystal by up to 1.8% and shifts atoms by up to 0.06 Å, which is averaged out in the structure above. Before that averaging, half of Fe3 has 6 O (5 at 1.92 to 2.03 and 1 at 2.36 Å) and half has 6 O at 1.92 to 2.15 Å; half of Fe1 has 6 O (2 at 2.02 and 4 at 2.04 Å) and half has 6 O (2 at 1.99 and 4 at 2.08 Å).", "r²SCAN had relaxed the crystal to 9.75 Å³ per atom.", "Band gap (HSEsol): none, so it is a metal. The run keeps the crystal's symmetry, so it would miss a gap that needs orbitals or charges to order."]}, "run_times": {"this_calculation": ["r²SCAN single point, 38 runs: from 10 s (18 atoms, 120 k-points, light settings) to 14 min (36 atoms, 288 k-points, spin-polarised) on 4 vCPUs, summing to 35 min.", "r²SCAN single point, 5 runs (spin-polarised): from 3 s (36 atoms, 90 k-points, light settings) to 4 s (18 atoms, 576 k-points) on one H100 GPU, summing to 18 s.", "r²SCAN single point, 27 runs (spin-polarised): from 6 s (18 atoms, 120 k-points, light settings) to 30 s (36 atoms, 90 k-points, light settings) on 16 vCPUs, summing to 6.0 min.", "r²SCAN relaxation, 3 runs (spin-polarised): from 20 s (18 atoms, 216 k-points, 6 steps) to 51 s (36 atoms, 60 k-points, 6 steps) on 16 vCPUs, summing to 92 s.", "r²SCAN relaxation, 2 runs (spin-polarised, 6 steps): 4 s (18 atoms, 216 k-points) and 6 s (36 atoms, 108 k-points) on one H100 GPU.", "r²SCAN relaxation, 2 runs (18 atoms, 216 k-points, spin-polarised, 7 steps): 2.9 to 4.2 min each on 4 vCPUs (Intel Xeon).", "r²SCAN+U single point, 17 runs: from 15 s (18 atoms, 120 k-points, light settings) to 3.8 min (18 atoms, 120 k-points, spin-polarised, light settings) on 4 vCPUs, summing to 20 min.", "r²SCAN+U single point, 38 runs (spin-polarised): from 13 s to 98 s (both of those: 18 atoms, 120 k-points, light settings) on 16 vCPUs, summing to 23 min.", "r²SCAN+U search for the lowest filling of the orbitals, 2 runs (spin-polarised, light settings): 34 s (36 atoms, 10 k-points) and 9.7 min (18 atoms, 20 k-points) on 4 vCPUs.", "r²SCAN+U single point, with its SCF unconverged, 2 runs (18 atoms, 120 k-points, spin-polarised, light settings): 2.6 to 4.5 min each on 4 vCPUs (AMD EPYC).", "r²SCAN+U single point, with its SCF unconverged, 2 runs (36 atoms, 90 k-points, spin-polarised, light settings): 3.9 to 5.1 min each on 16 vCPUs (AMD EPYC).", "r²SCAN+U single point, 4 runs (spin-polarised, light settings): from 36 s (36 atoms, 60 k-points) to 4.8 min (18 atoms, 120 k-points) on 16 vCPUs (AMD EPYC), summing to 9.7 min.", "r²SCAN+U single point, 2 runs (36 atoms, 90 k-points, spin-polarised, light settings): 5.0 to 7.5 min each on 32 vCPUs.", "r²SCAN+U single point (18 atoms, 120 k-points, spin-polarised, light settings): 68 s on one H100 GPU.", "HSEsol single point, 4 runs (18 atoms, 96 k-points, spin-polarised): 5.6 to 36 min each on 16 vCPUs, summing to 76 min.", "PBEsol+U single point, 4 runs (18 atoms, spin-polarised): from 5 s to 15 s (both of those: 15 k-points) on 4 vCPUs, summing to 38 s.", "PBEsol+U search for the lowest filling of the orbitals, 2 runs (18 atoms, spin-polarised, light settings): 57 s (15 k-points) and 8.5 min (20 k-points) on 4 vCPUs (Intel Xeon).", "HSEsol relaxation, 2 runs (18 atoms, 96 k-points, spin-polarised): 23 min (7 steps) and 52 min (6 steps) on 16 vCPUs (AMD EPYC).", "Together these used 66 vCPU-hours and 97 s of an H100."]}}